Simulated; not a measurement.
{"formula": "CoIr", "space_group": "P-6m2", "property": "electric field gradients and quadrupole couplings", "method": {"name": "r²SCAN", "program": "dft", "known_error": "These runs use the DFT code's usual PAW data, as the ground state did."}, "notes": ["The gradients are for atoms at rest. Vzz is the tensor's principal value of largest size. A coupling is the size of eQVzz/h, for the isotope's tabulated quadrupole moment Q (Stone, IAEA, INDC(NDS)-0833, 2021).", "Spin–orbit coupling is left out, which can move the gradients at and beside Ir. In our tests it moved some heavy elements' by next to nothing, and Bi's in Bi₂Se₃ by over half.", "The gradients are those of the magnetic state, whose order, uneven filling of the orbitals or slight distortion can give a site a gradient or an asymmetry that the structure's symmetry forbids. Where it makes a site's atoms differ, the largest is given. An NQR line leaves out the hyperfine field of that order, which would split it.", "The remaining notes are on the crystal's structure and ground state.", "r²SCAN puts the magnetic metals Cr, Fe and Co too low in energy beside many of their compounds, so one that has been made can seem unstable, most of all where that element is among its competing phases.", "r²SCAN can give a metal moments that are too large, or that the real one lacks, and can choose the wrong order."], "caution": "Some of these results are doubtful; see the notes after them.", "structure": {"cell": {"a": 2.668, "c": 4.183}, "sites": [["Co", "1a", 0, 0, 0], ["Ir", "1d", "1/3", "2/3", 0.5]], "relaxed_in": "r²SCAN", "starting_structure": "a calculated one from the Materials Project"}, "values": {"sites": {"Co": {"Vzz_1e21_V_per_m2": -2.18, "asymmetry": 0.0, "isotope": "59Co", "quadrupole_coupling_size_MHz": 22.1, "highest_NQR_line_MHz": 4.75}, "Ir": {"Vzz_1e21_V_per_m2": -0.45, "asymmetry": 0.0, "Vzz_axis": "along c", "isotope": "191Ir", "quadrupole_coupling_size_MHz": 8.82, "highest_NQR_line_MHz": 4.41}}}, "ground_state": {"method": "r²SCAN", "program": "dft", "energy_above_hull_meV_per_atom": 11, "magnetic_order": "ferromagnetic"}, "notes_on_the_results": {"notes": ["By Löwdin's projections in the DFT code, Ir's d orbitals hold 8.00 electrons, and dxy + dx²−y² − (dxz + dyz)/2 − dz² is −0.24, with z along the axis of Vzz. These counts move charge from anions to cations, so they compare only between sites with like neighbours, and to about 0.03 electron. A positive imbalance makes Vzz more positive, but uneven p orbitals, which aren't counted, often outweigh it.", "The gradient at Ir is less sure than the known error says.", "At Co, a coarser mesh of k-points may change the gradient by up to a quarter, or by 0.04 × 10²¹ V/m² where it is small."]}, "run_times": {"this_property": ["r²SCAN single point with electric field gradients (2 atoms, 47,628 k-points, spin-polarised): 5.5 min on 4 vCPUs (Intel Xeon).", "r²SCAN single point with electric field gradients on a coarser k-mesh as a check, 3 runs (2 atoms, 18,000 k-points, spin-polarised): 67 s to 2.4 min each on 4 vCPUs (Intel Xeon), summing to 5.2 min.", "r²SCAN search for the lowest filling of the orbitals with electric field gradients on a coarser k-mesh as a check (2 atoms, 18,000 k-points, spin-polarised): 3.5 min on 4 vCPUs (Intel Xeon).", "r²SCAN single point (2 atoms, 10,000 k-points, spin-polarised): 37 s on 4 vCPUs (AMD EPYC).", "Together these used 59 vCPU-minutes."]}}